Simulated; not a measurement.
{"formula": "Mn(PO4)(OH)", "space_group": "P-1", "property": "effective masses", "method": {"name": "r²SCAN+U without spin–orbit coupling or phonons, as the bare bands' conductivity masses, averaged over each edge's carriers at 300 K", "program": "The DFT code and BoltzTraP2 26.3.1"}, "notes": ["A carrier's mass is the harmonic mean over directions.", "The distance to the next band is the least at one k-point, among the states within 0.1 eV of the edge.", "A density-of-states mass is that of one band with both spins which would hold as many carriers.", "The moments are held in their order, which a real crystal may have lost at 300 K. Another order, even of nearly the same energy, can halve or double a heavy mass.", "Values are capped at 50 mₑ. A heavier mass is only rough, and the interpolation's noise can make it far too light.", "These masses can depend strongly on the U, and with the same U two codes differed by a quarter in one of our tests. Real carriers in such a crystal may hop as small polarons, which are left out.", "Coordinates of k are in the reciprocal axes of the conventional cell.", "The remaining notes are on the crystal's structure and ground state.", "In our tests on oxides, the gap in r²SCAN with a U missed measured ones by 0.5 eV on average, and was about as often too wide as too narrow.", "r²SCAN+U can choose the wrong magnetic order, or give one to a crystal that really has none."], "caution": "Some of these results are doubtful; see the notes after them.", "values": {"electron_mass_mₑ": 1.8, "electron_masses_by_direction_mₑ": {"along c": 0.6, "at 21° from [1−10]": 42, "at 16° from the normal to the ac plane": "over 50"}, "electron_density_of_states_mass_mₑ": 5.6, "effective_density_of_conduction_states_at_300_K_per_cm3": 3.3e+20, "conduction_bottom_at": "zone-boundary point k = (0.5, 0, 0)", "distance_to_the_next_conduction_band_of_its_spin_eV": 0.45, "distance_to_the_conduction_bottom_of_the_other_spin_eV": 1.11, "hole_mass_mₑ": 3.5, "hole_masses_by_direction_mₑ": {"at 13° from the normal to the bc plane": 2.0, "at 28° from [011]": 3.4, "at 11° from [01−1]": 17}, "hole_density_of_states_mass_mₑ": 3.1, "effective_density_of_valence_states_at_300_K_per_cm3": 1.4e+20, "valence_top_at": "Γ", "distance_to_the_next_valence_band_of_its_spin_eV": 0.2, "distance_to_the_valence_top_of_the_other_spin_eV": 0.06}, "structure": {"cell": {"a": 5.094, "b": 5.094, "c": 7.023, "alpha": 106.29, "beta": 107.32, "gamma": 100.7}, "sites": [["Mn", "1a", 0, 0, 0], ["Mn", "1b", 0, 0, 0.5], ["H", "2i", 0.3102, 0.9294, 0.3028], ["P", "2i", 0.3231, 0.6742, 0.7553], ["O", "2i", 0.1096, 0.6876, 0.8689], ["O", "2i", 0.1032, 0.9103, 0.2547], ["O", "2i", 0.2461, 0.3721, 0.5935], ["O", "2i", 0.3193, 0.8931, 0.6383], ["O", "2i", 0.3694, 0.2467, 0.0848]], "relaxed_in": "r²SCAN+U (U = 1.7 eV on Mn)", "starting_structure": "a calculated one from the Alexandria database"}, "ground_state": {"method": "r²SCAN+U", "program": "dft", "energy_above_hull_meV_per_atom": 9, "magnetic_order": "ferromagnetic"}, "notes_on_the_results": {"notes": ["Electrons, whose edge lies at the zone-boundary point k = (0.5, 0, 0): 0.60 mₑ along c, 42.5 at 21° from [1−10] and 97 at 16° from the normal to the ac plane, with a harmonic mean of 1.77. Their density-of-states mass, that of one band with both spins which would hold as many carriers as all their valleys do, is 5.58 mₑ. At the edge's own wavevector, the next band of its spin lies 0.75 eV higher. Among the states within 0.1 eV of the edge, that vertical distance falls to about 0.45 eV. The other spin's edge lies about 1.11 eV higher.", "HSE06 puts the valence top at zone-boundary point k = (0, 0.5, −0.5), so the holes' masses may differ from these.", "The gap of these bands, 1.49 eV, is well under HSE06's, 2.64, but HSE06 can overstate the gaps of such compounds, so either may be the nearer.", "The remaining notes are on the crystal's structure and ground state.", "The gap depends on the magnetic order: on the k-points of the final runs in r²SCAN+U, an order with opposed spins at +1.1 meV per Mn has a gap about 0.3 eV wider than the given order's."], "on_the_method": {"known_error": "We have no test on magnets or on bands as narrow as its holes', whose masses depend strongly on the functional and the U, and whose real carriers often hop as small polarons."}}, "run_times": {"this_property": ["r²SCAN+U single point with band energies, 5 runs (16 atoms, 288 k-points, spin-polarised): from 23 s (bands at 196 k-points) to 47 s (bands at 320 k-points) on 16 vCPUs (Intel Xeon), summing to 3.0 min.", "BoltzTraP2, band interpolation and Boltzmann transport (16 atoms, 7 bands, 729 irreducible k-points): 15 s on 4 vCPUs (Intel Xeon).", "Together these used 48 vCPU-minutes."]}}